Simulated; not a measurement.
{"formula": "AuInSe2", "space_group": "I-42m", "property": "infrared spectrum", "method": {"name": "r²SCAN+rVV10, from the harmonic vibrations at Γ and the Born charges, with the response to a field in r²SCAN", "program": "dft", "known_error": "In our tests of r²SCAN on 200 measured infrared and Raman lines of 41 crystals, half of the frequencies were within 1.6% and nine in ten within 7%, soft ones worst, but no intensity was compared with a measurement."}, "notes": ["By symmetry, the optical modes are 3A1 + 2B1, seen in Raman spectra alone; 3B2 + 6E, seen in both Raman and infrared spectra; and A2, seen in neither.", "Only a few kinds of bond are examined in naming a mode's motion, so it may also stretch others.", "The lines are at their harmonic, transverse frequencies. Stability away from Γ wasn't calculated. Intensities are areas, averaged over directions and for a mole of the formula as it's written. A relative one has the largest as 100, and is null where symmetry forbids the line. Brackets give the direction of the field that is absorbed. Only the main shares of the kinetic energy are given.", "The values leave out spin–orbit coupling.", "The remaining notes are on the crystal's structure and ground state.", "The gap in r²SCAN+rVV10 is typically 20 to 30% too narrow, by our tests.", "With spin–orbit coupling a gap in r²SCAN+rVV10 is usually too narrow, so it needn't be nearer the real one than the gap without."], "values": {"infrared_active_lines": 9, "strongest_line_cm-1": 177, "its_intensity_km_per_mol": 172, "total_intensity_km_per_mol": 404, "highest_polar_longitudinal_frequency_cm-1": 239, "lines": [{"frequency_cm-1": 38, "symmetry": "E (⊥ c)", "relative_intensity": 6, "raman_active": true, "kinetic_energy": "Au 56%, Se 32%"}, {"frequency_cm-1": 51, "symmetry": "B1", "relative_intensity": null, "raman_active": true, "kinetic_energy": "In 64%, Se 36%"}, {"frequency_cm-1": 57, "symmetry": "E (⊥ c)", "relative_intensity": 9, "raman_active": true, "kinetic_energy": "Au 58%, In 29%"}, {"frequency_cm-1": 64, "symmetry": "B2 (∥ c)", "relative_intensity": 0, "raman_active": true, "kinetic_energy": "Au 57%, Se 23%, In 19%"}, {"frequency_cm-1": 76, "symmetry": "E (⊥ c)", "relative_intensity": 0, "raman_active": true, "kinetic_energy": "In 52%, Se 47%"}, {"frequency_cm-1": 93, "symmetry": "A1", "relative_intensity": null, "raman_active": true, "kinetic_energy": "Au 100%"}, {"frequency_cm-1": 154, "symmetry": "A1", "relative_intensity": null, "raman_active": true, "kinetic_energy": "Se 100%"}, {"frequency_cm-1": 164, "symmetry": "A2", "relative_intensity": null, "raman_active": false, "kinetic_energy": "Se 100%"}, {"frequency_cm-1": 176, "symmetry": "E (⊥ c)", "relative_intensity": 68, "raman_active": true, "kinetic_energy": "Se 59%, In 40%"}, {"frequency_cm-1": 177, "symmetry": "E (⊥ c)", "relative_intensity": 100, "raman_active": true, "kinetic_energy": "Se 57%, In 40%"}, {"frequency_cm-1": 192, "symmetry": "B1", "relative_intensity": null, "raman_active": true, "kinetic_energy": "Se 64%, In 36%"}, {"frequency_cm-1": 200, "symmetry": "B2 (∥ c)", "relative_intensity": 26, "raman_active": true, "kinetic_energy": "Se 71%, In 28%"}, {"frequency_cm-1": 206, "symmetry": "A1", "relative_intensity": null, "raman_active": true, "kinetic_energy": "Se 100%", "motion": "stretches Au–Se"}, {"frequency_cm-1": 224, "symmetry": "B2 (∥ c)", "relative_intensity": 15, "raman_active": true, "kinetic_energy": "Se 72%, In 28%"}, {"frequency_cm-1": 237, "symmetry": "E (⊥ c)", "relative_intensity": 12, "raman_active": true, "kinetic_energy": "Se 58%, Au 39%", "motion": "stretches Au–Se"}]}, "structure": {"cell": {"a": 5.805, "c": 13.158}, "sites": [["Au", "4e", 0, 0, 0.1083], ["In", "4d", 0, 0.5, 0.25], ["Se", "8i", 0.2061, 0.2061, 0.3745]], "relaxed_in": "r²SCAN+rVV10", "starting_structure": "a calculated one from the Open Quantum Materials Database"}, "ground_state": {"method": "r²SCAN+rVV10", "program": "dft", "energy_above_hull_meV_per_atom": 16, "magnetic_order": "none"}, "notes_on_the_results": {"notes": ["The Born charges, as means over directions and each element's atoms, are 0.34 for Au, 2.73 for In and −1.53 for Se. A line's dipole needn't follow from the mean Born charges, since their principal values run from −0.21 to 0.90 for Au, from 2.04 to 3.07 for In and from −2.26 to −0.96 for Se."]}, "run_times": {"this_property": ["r²SCAN+rVV10 finite-difference Γ-point phonons with their ground state (8 atoms, 75 k-points): 36 s on 16 vCPUs (AMD EPYC).", "r²SCAN DFPT permittivity and Born charges with their ground state (8 atoms, 75 k-points, further k-points of its own for the field's response): 35 s on 16 vCPUs (AMD EPYC).", "Together these used 19 vCPU-minutes."]}}